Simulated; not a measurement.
{"material": "amorphous Co₇₀B₁₅Fe₁₀Zr₅", "nominal_atomic_percent": {"B": 15.0, "Co": 70.0, "Fe": 10.0, "Zr": 5.0}, "how_its_cells_were_made": "The learned potential PET-OMat-S 1.0 cooled 4 melts of about 100 atoms (starting temperature 2600 to 3200 K) at 70 to 88 K/ps, with its pressure corrected to DFT's, to 45% of their starting temperature, and then to 300 K in a few ps. VASP, in r²SCAN at one k-point, with collinear spin from a ferromagnetic start, then relaxed each glass's atoms and volume at 0 K. So fast a quench leaves more disorder than a real glass has, and the composition may really crystallise or unmix.", "cell": "Number 1 of 4. One cell's values scatter about the glass's.", "atoms_in_the_cell": {"B": 15, "Co": 69, "Fe": 10, "Zr": 5}, "structure": {"method": "A learned potential's quench, relaxed in r²SCAN by VASP.", "cubic_cell_side_angstrom": 10.198, "positions_angstrom": {"B": [[4.58, 4.19, 3.25], [3.66, 4.78, 6.39], [8.25, 5.28, 1.76], [4.61, 7.79, 7.21], [6.17, 6.79, 3.9], [0.43, 5.94, 8.14], [3.01, 6.21, 1.12], [5.67, 10.08, 8.95], [2.52, 9.45, 1.48], [9.07, 7.11, 4.63], [8.85, 0.3, 2.81], [9.41, 9.14, 7.92], [5.08, 9.89, 3.95], [5.97, 5.95, 9.24], [6.78, 4.69, 6.13]], "Co": [[5.65, 8.44, 2.74], [7.92, 6.86, 3.01], [1.84, 1.02, 0.65], [1.67, 3.68, 6.5], [3.42, 1.92, 6.39], [6.0, 9.35, 0.64], [7.96, 3.13, 1.91], [0.11, 9.8, 1.37], [7.34, 4.99, 8.07], [2.62, 5.97, 4.92], [7.7, 2.87, 6.43], [3.87, 2.38, 0.22], [3.41, 10.06, 5.12], [10.01, 0.26, 4.63], [8.9, 6.86, 7.8], [0.06, 2.62, 0.3], [4.25, 6.39, 3.01], [3.1, 8.01, 8.6], [5.16, 5.92, 7.3], [1.27, 8.3, 4.68], [4.41, 1.68, 3.99], [6.99, 4.61, 0.35], [10.07, 2.07, 2.88], [5.34, 7.92, 9.1], [9.93, 2.43, 5.57], [2.02, 2.01, 8.77], [5.93, 0.85, 5.64], [9.63, 6.81, 1.35], [6.19, 3.12, 4.37], [7.62, 7.04, 9.81], [3.35, 8.53, 3.4], [1.61, 8.96, 9.92], [5.47, 2.74, 1.99], [2.24, 5.22, 2.63], [6.16, 1.45, 0.19], [9.76, 8.53, 3.19], [5.25, 5.32, 4.95], [6.38, 4.97, 2.72], [0.33, 6.27, 3.55], [3.77, 10.11, 9.81], [4.21, 0.31, 1.99], [2.31, 4.2, 0.3], [9.38, 4.56, 7.01], [3.84, 8.03, 0.95], [9.3, 5.23, 9.76], [1.62, 7.63, 2.0], [3.41, 3.69, 4.75], [0.96, 4.17, 8.69], [9.61, 8.2, 9.72], [0.89, 7.89, 7.81], [4.45, 9.75, 7.3], [10.12, 0.48, 9.24], [0.08, 4.45, 1.8], [8.06, 1.68, 4.3], [3.38, 3.82, 8.22], [2.4, 5.92, 7.52], [9.47, 8.49, 6.02], [8.07, 2.79, 9.3], [8.49, 1.1, 0.97], [1.8, 1.75, 4.75], [6.6, 0.73, 2.64], [5.29, 3.39, 6.65], [4.45, 1.61, 8.38], [9.89, 2.41, 7.91], [7.41, 6.56, 5.66], [1.67, 0.01, 3.17], [1.4, 6.45, 9.95], [4.42, 4.68, 1.26], [5.13, 8.02, 5.23]], "Fe": [[2.88, 7.92, 6.2], [8.69, 0.6, 6.73], [3.9, 5.93, 9.49], [5.93, 6.74, 1.15], [6.66, 1.39, 7.86], [7.87, 9.96, 9.34], [8.01, 8.82, 1.56], [0.98, 4.03, 4.27], [0.43, 6.25, 5.95], [5.52, 3.69, 9.1]], "Zr": [[1.43, 0.13, 6.97], [6.94, 8.56, 7.31], [2.54, 2.66, 2.42], [8.54, 4.49, 4.22], [7.49, 9.15, 4.43]]}}, "density": {"method": "The volume that VASP's r²SCAN gave after the learned potential's quench.", "known_error": "Against 31 measured amorphous metals it was 3% high on average, and its root-mean-square error in a change was 9%.", "g_per_cm3": 8.21}}